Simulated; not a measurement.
{"formula": "GeTaTe6", "space_group": "C2/m", "property": "electric field gradients and quadrupole couplings", "method": {"name": "r²SCAN+rVV10", "program": "dft", "known_error": "In our tests on 74 crystals, 83 quadrupole couplings of various elements lay typically 10% from the measured ones, and within 25% four times in five, though small ones can be far off."}, "notes": ["The gradients are for atoms at rest. Vzz is the tensor's principal value of largest size. A coupling is the size of eQVzz/h, for the isotope's tabulated quadrupole moment Q (Stone, IAEA, INDC(NDS)-0833, 2021). A site's number counts its element's sites in the structure's order.", "Spin–orbit coupling is left out, which can move the gradients at and beside Ta and Te. In our tests it moved some heavy elements' by next to nothing, and Bi's in Bi₂Se₃ by over half."], "caution": "Some of these results are doubtful; see the notes after them.", "values": {"sites": {"Ge": {"Vzz_1e21_V_per_m2": -11.6, "asymmetry": 0.14, "Vzz_axis": "along c (towards a neighbouring Ta)", "isotope": "73Ge", "quadrupole_coupling_size_MHz": 55.0, "highest_NQR_line_MHz": 9.16}, "Ta": {"Vzz_1e21_V_per_m2": -14.8, "asymmetry": 0.47, "isotope": "181Ta", "quadrupole_coupling_size_MHz": 1134, "highest_NQR_line_MHz": 237}, "Te1": {"Vzz_1e21_V_per_m2": -32.5, "asymmetry": 0.54}, "Te2": {"Vzz_1e21_V_per_m2": 6.02, "asymmetry": 1.0}, "Te3": {"Vzz_1e21_V_per_m2": 58.6, "asymmetry": 0.13}, "Te4": {"Vzz_1e21_V_per_m2": 23.0, "asymmetry": 0.19}, "Te5": {"Vzz_1e21_V_per_m2": 12.5, "asymmetry": 0.8}, "Te6": {"Vzz_1e21_V_per_m2": -17.5, "asymmetry": 0.23}}}, "structure": {"cell": {"a": 14.087, "b": 3.856, "c": 18.009, "beta": 107.08}, "sites": [["Ge", "4i", 0.2193, 0, 0.4083], ["Ta", "4i", 0.2259, 0, 0.2592], ["Te", "4i", 0.0749, 0, 0.1112], ["Te", "4i", 0.1326, 0, 0.651], ["Te", "4i", 0.1912, 0, 0.8226], ["Te", "4i", 0.3294, 0, 0.9799], ["Te", "4i", 0.3798, 0, 0.5408], ["Te", "4i", 0.4246, 0, 0.7414]], "relaxed_in": "r²SCAN+rVV10", "starting_structure": "a guess, made by putting other elements into another crystal's structure, and relaxing or resizing it with learned potentials"}, "ground_state": {"method": "r²SCAN+rVV10", "program": "dft", "energy_above_hull_meV_per_atom": 16, "magnetic_order": "none"}, "notes_on_the_results": {"notes": ["By Löwdin's projections, Ge's p orbital along the axis of Vzz holds 0.94 electrons, and the two across it 0.76 each on average. These counts move charge from anions to cations, so they compare only between sites with like neighbours, and to about 0.03 electron. In our tests an imbalance of under 0.2 electron followed the gradient poorly.", "At Ta, Te1, Te2, Te3, Te4, Te5 and Te6, a coarser mesh of k-points may change the gradient by up to a quarter, or by 0.04 × 10²¹ V/m² where it is small.", "Where the asymmetry is near 1, Vzz's sign and axis say little."]}, "run_times": {"this_property": ["r²SCAN+rVV10 single point with electric field gradients, 2 runs (16 atoms): 27 s (216 k-points) and 33 s (441 k-points) on 16 vCPUs (AMD EPYC).", "r²SCAN+rVV10 single point (16 atoms, 216 k-points): 37 s on 16 vCPUs (AMD EPYC).", "Together these used 26 vCPU-minutes."]}}